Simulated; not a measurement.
{"formula": "Pd6ZnSb", "space_group": "P4/mmm", "property": "orbital make-up of the electronic states", "method": {"name": "r²SCAN, with Löwdin's projections of the states", "program": "our DFT code", "known_error": "In our tests on 61 crystals, our DFT code and VASP agreed within 0.05 eV on a centre and 1 point on a share nine times in ten, but another choice of orbitals often changes a share by 10 to 60% of itself, and typically moves a centre by 0.1 eV, or by 0.3 for an early metal's d and 0.7 for a metal's p."}, "notes": ["Our DFT code projects the states on free atoms' orbitals, made orthogonal by Löwdin's method, and our own script averages over energy, so counts and shares are approximate.", "A shell's centre is the mean energy of the middle 80% of its filled states, over all its element's atoms, and its marks are the means around their 10% and 90% points. Its count includes its share of the bonds, so a formally empty shell has one too.", "In our tests against measurement (in arXiv:1505.05245 and arXiv:2007.11150), r²SCAN put the d states of Zn and Cd 1.6 to 3.2 eV too high.", "Energies are from the Fermi level, and states are counted down to −12 eV, or −17 for Zn 3d, Sb 5s and Sb 5p. A shell may have gaps between its marks, so its centre is a mean and needn't be a level. Weight in a distant band can pull a mark far out, and the centre too.", "Densities of states are of both spins, and are converged to about 5%, except beside narrow peaks and in dips. Those at the Fermi level are averaged over about 0.1 eV, so beside a steep edge they take in its tail.", "The rest of the states lies in shells that aren't named, such as most elements' outer s, or in no orbital, as between the atoms. Most metals' empty p shells aren't projected on, so their neighbours' counts and shares take in part of that weight.", "These states are calculated without spin–orbit coupling, which would split Sb 5p."], "structure": {"cell": {"a": 5.552, "c": 3.988}, "sites": [["Pd", "2e", 0, 0.5, 0.5], ["Pd", "4j", 0.2459, 0.2459, 0], ["Zn", "1b", 0, 0, 0.5], ["Sb", "1d", 0.5, 0.5, 0.5]], "relaxed_in": "r²SCAN", "starting_structure": "a calculated one from the Alexandria database"}, "values": {"filled_shells": {"Pd 4d": {"electrons_per_atom": 9.4, "centre_eV": -2.63, "lower_mark_eV": -4.7, "upper_mark_eV": -0.8}, "Zn 3d": {"electrons_per_atom": 10.0, "centre_eV": -6.88, "lower_mark_eV": -7.0, "upper_mark_eV": -6.3}, "Sb 5s": {"electrons_per_atom": 1.6, "centre_eV": -9.67, "lower_mark_eV": -11.3, "upper_mark_eV": -1.0}, "Sb 5p": {"electrons_per_atom": 3.0, "centre_eV": -4.87, "lower_mark_eV": -6.4, "upper_mark_eV": -1.8}}, "states_at_the_fermi_level_per_eV_per_atom": 0.64, "mean_states_per_eV_per_atom_in_ranges_from_the_fermi_level": {"−1.5 to 0 eV": 1.26, "−0.3 to 0 eV": 0.92, "0 to 0.3 eV": 0.37, "0 to 1.5 eV": 0.31}, "shares_at_the_fermi_level_percent": {"Pd 4d": 77, "Sb 5p": 6, "Sb 5s": 1, "the rest": 16}, "states_at_the_fermi_level_per_eV_per_atom_of_its_element": {"Pd 4d": 0.66, "Zn 3d": 0.008, "Sb 5s": 0.028, "Sb 5p": 0.32}}, "ground_state": {"method": "r²SCAN", "program": "our DFT code", "energy_above_hull_meV_per_atom": 32, "magnetic_order": "none"}, "notes_on_the_results": {"notes": ["Within 1.5 eV of the Fermi level the density of states, per eV and atom and averaged over about 0.1 eV, is highest (2.18) at the lower end of that range. Within 1.5 eV of the Fermi level it is lowest (0.16) at +0.45 eV."]}, "run_times": {"this_property": ["Our DFT code, r²SCAN single point with density of states (8 atoms, 441 k-points, 2,448-point k-mesh for the density of states): 10 s on 16 vCPUs (Intel Xeon)."]}}